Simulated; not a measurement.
{"formula": "ScTiCu4GaAl", "space_group": "P4/mmm", "property": "optical response and colour of a metal", "method": {"name": "r²SCAN", "program": "dft", "known_error": "In our tests on 21 metals, its reflectance near 633 nm missed the measured one by 4 percentage points in the median, but by 19 to 28 in copper, TiN and AuAl₂, and in an earlier test by 38 in VN."}, "notes": ["The spectrum is that of independent particles, without local fields or spin–orbit coupling. The free electrons' damping isn't calculated, but taken as 0.1 eV. The transitions between bands are smeared by 0.1 eV, and their lifetimes, which would smooth peaks and dips, are left out.", "A reflectance is a flat surface's at normal incidence, and the colour is that of its mirror reflection in daylight. They and ε are means over polarisations. The film is free-standing and has that mean ε, and the sunlight is AM1.5G. The sphere is far smaller than the wavelength, and a value for a range is a mean over photon energy. The dip is the lowest clear local minimum from 390 to 750 nm, and its place is only rough.", "r²SCAN puts the filled d bands of Cu too high, so any transitions from them begin too low, in a true metal by some tenths of an eV.", "The lowest plasmon is taken as the first energy at which ε₁ rises through zero with an ε₂ under 2, or under 5 if that zero is sharp. The strongest peak of energy loss can lie far higher. Over 8 eV ε₁ often grazes zero, so the plasmon can be many eV wide, and another zero could have counted. Its energy hasn't been tested against measurement."], "structure": {"cell": {"a": 4.268, "c": 6.097}, "sites": [["Sc", "1a", 0, 0, 0], ["Ti", "1d", 0.5, 0.5, 0.5], ["Cu", "4i", 0, 0.5, 0.2637], ["Ga", "1c", 0.5, 0.5, 0], ["Al", "1b", 0, 0, 0.5]], "relaxed_in": "r²SCAN", "starting_structure": "a calculated one from the Open Quantum Materials Database"}, "values": {"unscreened_plasma_energy_of_free_electrons_eV": 4.32, "polarisation_of_plasmon_and_onset": "none, as they are those of the mean ε", "lowest_plasmon_eV": 14.89, "interband_onset_eV": null, "reflectance_percent": {"450 nm": 42, "550 nm": 38, "633 nm": 47, "650 nm": 48}, "permittivity_at_633_nm": {"ε1": 0.42, "ε2": 13}, "dip_in_reflectance": {"wavelength_nm": 520, "reflectance_percent": 37}, "interband_ε2": {"0.5 eV": 33, "0.75 eV": 21, "1 eV": 17, "1.25 eV": 24, "1.5 eV": 22, "2 eV": 13, "3 eV": 14, "5 eV": 13}, "colour_CIELAB": {"L*": 69, "a*": 8, "b*": -2, "C*": 8}, "sunlight_absorbed_by_an_opaque_piece_percent": 49, "daylight_through_a_10_nm_film_percent": 37, "width_of_hyperbolic_range_eV": 0.0, "absorption_of_a_small_sphere_in_water_um2_per_um3": {"400 to 700 nm": 14, "700 to 1350 nm": 6.5}, "mean_interband_ε2_from_800_to_2500_nm": 22}, "ground_state": {"method": "r²SCAN", "program": "dft", "energy_above_hull_meV_per_atom": 7, "magnetic_order": "none"}, "notes_on_the_results": {"notes": ["The free electrons' plasma energy is 4.32 eV (4.3 across c and 4.4 along c). The mean ε₁ first rises through zero at 0.98 eV, but with an ε₂ of 19 that is too damped to count as a plasmon. The lowest zero that is sharp, or has little loss, is the plasmon at 14.89 eV.", "Up to 8 eV, the mean ε₂ of the transitions between bands has local peaks of 24 at 1.3 eV and 17 at 3.7 eV. It is already over 1 at 0.3 eV, the lowest energy that is looked at, so no onset is given. A clear window, in which it stays under 1 just above the plasmon, is looked for only where the plasmon lies under 5 eV.", "At 633 nm, by axis, ε is 0.81 + 13i across c and −0.35 + 13i along c.", "Between 0.5 and 5 eV, a small sphere of it in water absorbs with its most prominent peak at 2.13 eV, where its cross-section for each volume is 16 μm² per μm³ and ε is 2.0 + 10i for the polarisation that absorbs most. By 5 eV that cross-section has risen further, to 41. The sphere's plasmon needs ε₁ near −3.5 and a small ε₂.", "From 3.75 eV to 4.58 eV, ε₁ is negative for one polarisation and positive for another, and that is the widest of several such stretches. But to count as hyperbolic it has to be larger in size than ε₂ in both, and no such range is 0.05 eV wide. Within that stretch it comes nearest at 3.88 eV, where ε is 4.0 + 15i across c and −2.4 + 16i along c."]}, "run_times": {"this_property": ["r²SCAN single point with independent-particle optics (8 atoms, 490 k-points, 245-point k-mesh for the optics, 104 bands, k·p interpolation between the k-points): 75 s on 4 vCPUs (Intel Xeon)."]}}